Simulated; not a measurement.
{"formula": "Cs5Hg19", "space_group": "I4/m", "property": "Bader charges", "method": {"name": "r²SCAN, with Bader's analysis of the density", "program": "our DFT code", "known_error": "In our tests on over 100 crystals, our DFT code's and VASP's mean charges of an element differed by 0.01 e in the median, and by about 0.3 e at most, in perchlorates, where our DFT code's match a calculation with all the electrons."}, "notes": ["Sites are numbered by element in the order of the structure's list, and are given only where an element's atoms differ by 0.05 e or more.", "A Bader charge is not an oxidation state: in a salt it's usually smaller, and in an alloy it also counts how the atoms share the space.", "Our own script averages the atoms' charges, and gives any maximum of the density on a bond between two like atoms of a non-metal or metalloid to those atoms.", "Electrons between the atoms, as in an electride, count as an atom's unless the density has a maximum there.", "The values leave out spin–orbit coupling."], "caution": "The crystal's structure or ground state is in some doubt; see the notes after the results.", "values": {"mean_charges_e": {"Cs": 0.75, "Hg": -0.2}, "charges_of_unlike_sites_e": {"Hg1": -0.14, "Hg2": -0.2, "Hg3": -0.18, "Hg4": -0.22}, "mean_basin_volumes_Å3": {"Cs": 37.0, "Hg": 32.5}}, "structure": {"cell": {"a": 12.091, "c": 10.982}, "sites": [["Cs", "2a", 0, 0, 0], ["Cs", "8h", 0.1759, 0.381, 0], ["Hg", "2b", 0, 0, 0.5], ["Hg", "4d", 0, 0.5, 0.25], ["Hg", "16i", 0.0811, 0.1723, 0.2812], ["Hg", "16i", 0.1134, 0.7025, 0.1403]], "relaxed_in": "r²SCAN", "starting_structure": "a measured one from the Crystallography Open Database"}, "ground_state": {"method": "r²SCAN", "program": "our DFT code", "energy_above_hull_meV_per_atom": 0, "magnetic_order": "none"}, "notes_on_the_results": {"notes": ["The remaining notes are on the crystal's structure and ground state.", "Its volume ends 7% larger than in the measured structure from which it began, which is beyond the usual error."]}, "run_times": {"this_property": ["Our DFT code, r²SCAN single point with Bader charges (24 atoms, 108 k-points): 28 s on 16 vCPUs (AMD EPYC)."]}}